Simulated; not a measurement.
{"formula": "Tl2RhBr6", "space_group": "Fm-3m", "property": "optical response and colour of a metal", "method": {"name": "r²SCAN+rVV10", "program": "dft", "known_error": "In our tests on 21 metals, its reflectance near 633 nm missed the measured one by 4 percentage points in the median, but by 19 to 28 in copper, TiN and AuAl₂, and in an earlier test by 38 in VN."}, "notes": ["The spectrum is that of independent particles, without local fields or spin–orbit coupling. The free electrons' damping isn't calculated, but taken as 0.1 eV. The transitions between bands are smeared by 0.1 eV, and their lifetimes, which would smooth peaks and dips, are left out.", "A reflectance is a flat surface's at normal incidence, and the colour is that of its mirror reflection in daylight. They and ε are means over polarisations. The film is free-standing and has that mean ε, and the sunlight is AM1.5G. The sphere is far smaller than the wavelength, and a value for a range is a mean over photon energy.", "These are the figures of the magnetic order that is given, and can change much with that order. The plasma energy and colour can be far off if the moments are false.", "The lowest plasmon is taken as the first energy at which ε₁ rises through zero with an ε₂ under 2, or under 5 if that zero is sharp. The strongest peak of energy loss can lie far higher. Over 8 eV ε₁ often grazes zero, so the plasmon can be many eV wide, and another zero could have counted. Its energy hasn't been tested against measurement.", "The remaining notes are on the crystal's structure and ground state.", "Without a U, r²SCAN+rVV10 can turn an insulating oxide or halide with moments into a metal.", "The magnetic orders were compared without spin–orbit coupling, which is strong on Rh, and can change which is lowest.", "r²SCAN+rVV10 can give a metal moments that are too large, or that the real one lacks, and can choose the wrong order."], "caution": "The crystal's structure or ground state is in some doubt; see the notes after the results.", "values": {"unscreened_plasma_energy_of_free_electrons_eV": 1.3, "lowest_plasmon_eV": 12.38, "interband_onset_eV": null, "reflectance_percent": {"450 nm": 28, "550 nm": 25, "633 nm": 21, "650 nm": 20}, "permittivity_at_633_nm": {"ε1": 7.1, "ε2": 0.84}, "interband_ε2": {"0.5 eV": 4.0, "0.75 eV": 2.4, "1 eV": 0.9, "1.25 eV": 0.23, "1.5 eV": 0.12, "2 eV": 0.83, "3 eV": 5.7, "5 eV": 9.2}, "colour_CIELAB": {"L*": 56, "a*": -3, "b*": -6, "C*": 6}, "sunlight_absorbed_by_an_opaque_piece_percent": 80, "daylight_through_a_10_nm_film_percent": 72, "absorption_of_a_small_sphere_in_water_um2_per_um3": {"400 to 700 nm": 7.6, "700 to 1350 nm": 1.1}, "mean_interband_ε2_from_800_to_2500_nm": 1.6}, "structure": {"cell": {"a": 10.082}, "sites": [["Tl", "8c", 0.25, 0.25, 0.25], ["Rh", "4a", 0, 0, 0], ["Br", "24e", 0.2443, 0, 0]], "relaxed_in": "r²SCAN+rVV10", "starting_structure": "a calculated one from the Alexandria database"}, "ground_state": {"method": "r²SCAN+rVV10", "program": "dft", "energy_above_hull_meV_per_atom": 39, "magnetic_order": "ferromagnetic"}, "notes_on_the_results": {"notes": ["The mean ε₁ first rises through zero at 0.51 eV, but with an ε₂ of 5.5 that is too damped to count as a plasmon. The lowest zero that is sharp, or has little loss, is the plasmon at 12.38 eV.", "Up to 8 eV, the mean ε₂ of the transitions between bands has local peaks of 6.0 at 2.8 eV and 9.4 at 5.0 eV. It is already over 1 at 0.3 eV, the lowest energy that is looked at, so no onset is given. But it falls under 1 higher up. Counting only energies below 5 eV, it stays there longest from 0.98 eV, and that stretch ends at 2.09 eV. A clear window, in which it stays under 1 just above the plasmon, is looked for only where the plasmon lies under 5 eV.", "Between 0.5 and 5 eV, a small sphere of it in water absorbs with its most prominent peak at 3.16 eV, where its cross-section for each volume is 23 μm² per μm³ and ε is 3.2 + 4.4i. By 5 eV that cross-section has risen further, to 31. The sphere's plasmon needs ε₁ near −3.5 and a small ε₂.", "The remaining notes are on the crystal's structure and ground state.", "The Rh ions lie on a symmetry axis and, by a rough count from the net moment, may have their d level partly filled. Uniform strains that split it led to no clearly lower state, but no run started from a Jahn–Teller distortion that alternates from ion to ion. So r²SCAN+rVV10 could have missed a gap that needs such a distortion, or an order of the orbitals or charges."]}, "run_times": {"this_property": ["r²SCAN+rVV10 single point with independent-particle optics (9 atoms, 8×8×8 k-mesh, 118 bands, k·p interpolation between the k-points, spin-polarised): 38 s on 16 vCPUs (Intel Xeon)."]}}